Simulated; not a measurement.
{"formula": "TlN2F", "space_group": "Cm", "property": "spin–orbit splittings at the band edges", "method": {"name": "r²SCAN with spin–orbit coupling", "program": "dft", "known_error": "In our tests on 11 semiconductors with no atom heavier than tellurium, r²SCAN's split-off energies were typically 5% under the measured ones (in Carrier and Wei, arXiv:cond-mat/0403409), while its gaps are usually too narrow, and its spin splittings have had only one test against measurement (Sakano et al., arXiv:1205.3005)."}, "notes": ["The bands, and so the gap, were made self-consistent with spin–orbit coupling, with no atom moved.", "Coordinates of k are in the reciprocal axes of the conventional cell.", "The remaining notes are on the crystal's structure and ground state.", "Without spin–orbit coupling, the gap in r²SCAN+rVV10 of a halide of Tl or Pb is typically about 10% too narrow.", "With spin–orbit coupling a gap in r²SCAN+rVV10 is usually too narrow, so it needn't be nearer the real one than the gap without."], "values": {"r²SCAN_gap_without_the_coupling_eV": 3.47, "r²SCAN_gap_with_the_coupling_eV": 3.37, "valence_top_at": "near k = (0.01, 0.66, 0.01)", "conduction_bottom_at": "near k = (1, 0, −0.02)", "valence_spin_splitting_meV": 20, "conduction_spin_splitting_meV": 7, "conduction_spin_splitting_coefficient_α_eV_Å": 0.27}, "structure": {"cell": {"a": 6.623, "b": 3.778, "c": 7.104, "beta": 98.64}, "sites": [["Tl", "2a", 0, 0, 0], ["N", "2a", 0.1369, 0, 0.4592], ["N", "2a", 0.2659, 0, 0.5751], ["F", "2a", 0.6954, 0, 0.1583]], "relaxed_in": "r²SCAN+rVV10", "starting_structure": "a calculated one from the Alexandria database"}, "ground_state": {"method": "r²SCAN+rVV10", "program": "dft", "energy_above_hull_meV_per_atom": 106, "magnetic_order": "none"}, "notes_on_the_results": {"notes": ["Without the coupling, neither edge is a threefold level that lies clear of the other bands, so no split-off energy is given.", "Spins at the valence edge: the band's two branches lie 20 meV apart, with their spins roughly along [1 1 3]. The edge is a valley away from the k-points at which time reversal makes them meet, so it has no linear coefficient. Of such points the band comes nearest to the edge at the zone-boundary point k = (0.5, 0.5, 0), 228 meV lower, near which its branches part by 2αk, with α of 0.16 eV Å roughly along [1 −3 0], 0.05 along [1 1 0], and next to nothing at right angles to both.", "Spins at the conduction edge: the band's two branches lie 6.5 meV apart. The edge lies 0.019 Å⁻¹ from the zone-boundary point k = (1, 0, 0), where time reversal makes them meet, and 2.1 meV lower than the band there. Near that point they part by 2αk, with a linear coefficient α of 0.27 eV Å roughly along [3 0 2] and next to nothing across it. The edge's offset is partly in a direction with less splitting, and parts the levels only as 0.012 Å⁻¹ would at the largest α. The spins keep mostly to one axis, along [0 1 0]. Their component along it makes up 98% of their squared length, with each direction of k weighted by its splitting squared. Rashba's pattern makes up 52% of the spins' squared length, with the same weights.", "The remaining notes are on the crystal's structure and ground state.", "The crystal's relaxation began in space group P1 with 4 atoms in the primitive cell, and ended within 0.03 Å of the higher symmetry of space group Cm."]}, "run_times": {"this_property": ["r²SCAN single point, 2 runs (4 atoms): 10 s (108 k-points) and 27 s (480 k-points) on 4 vCPUs (Intel Xeon).", "r²SCAN single point with band energies, 3 runs (4 atoms, 108 k-points): from 10 s (bands at 30 k-points) to 43 s (bands at 347 k-points) on 4 vCPUs (Intel Xeon), summing to 65 s.", "r²SCAN+SOC single point with band energies (4 atoms, 108 k-points, with a search for the band edges over many further k-points): 13 s on 16 vCPUs (Intel Xeon).", "Together these used 10 vCPU-minutes."]}}